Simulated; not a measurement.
{"formula": "ScZnInGa", "space_group": "Pmmm", "property": "orbital make-up of the electronic states", "method": {"name": "r²SCAN, with Löwdin's projections of the states", "program": "our DFT code", "known_error": "In our tests on 61 crystals, our DFT code and VASP agreed within 0.05 eV on a centre and 1 point on a share nine times in ten, but another choice of orbitals often changes a share by 10 to 60% of itself, and typically moves a centre by 0.1 eV, or by 0.3 for an early metal's d and 0.7 for a metal's p."}, "notes": ["Our DFT code projects the states on free atoms' orbitals, made orthogonal by Löwdin's method, and our own script averages over energy, so counts and shares are approximate.", "A shell's centre is the mean energy of the middle 80% of its filled states, over all its element's atoms, and its marks are the means around their 10% and 90% points. Its count includes its share of the bonds, so a formally empty shell has one too.", "In our tests against measurement (in arXiv:1505.05245 and arXiv:2007.11150), r²SCAN put the d states of Zn and Cd 1.6 to 3.2 eV too high.", "Energies are from the Fermi level, and states are counted down to −17 eV. A shell may have gaps between its marks, so its centre is a mean and needn't be a level. Weight in a distant band can pull a mark far out, and the centre too.", "Densities of states are of both spins, and are converged to about 5%, except beside narrow peaks and in dips. Those at the Fermi level are averaged over about 0.1 eV, so beside a steep edge they take in its tail.", "The rest of the states lies in shells that aren't named, such as most elements' outer s, or in no orbital, as between the atoms. Most metals' empty p shells aren't projected on, so their neighbours' counts and shares take in part of that weight.", "The d shell of Sc is wide enough to take in part of the neighbours' states, so its weight in the filled states and at the Fermi level can be too high.", "These states are calculated without spin–orbit coupling, which would split In 5p."], "structure": {"cell": {"a": 4.123, "b": 4.163, "c": 4.287}, "sites": [["Sc", "1a", 0, 0, 0], ["Zn", "1d", 0.5, 0, 0.5], ["In", "1g", 0, 0.5, 0.5], ["Ga", "1f", 0.5, 0.5, 0]], "relaxed_in": "r²SCAN", "starting_structure": "a calculated one from the Alexandria database"}, "values": {"filled_shells": {"Sc 3d": {"electrons_per_atom": 2.2, "centre_eV": -1.78, "lower_mark_eV": -5.6, "upper_mark_eV": -0.3}, "Zn 3d": {"electrons_per_atom": 10.0, "centre_eV": -7.54, "lower_mark_eV": -7.7, "upper_mark_eV": -7.4}, "In 5s": {"electrons_per_atom": 1.2, "centre_eV": -5.99, "lower_mark_eV": -9.2, "upper_mark_eV": -2.3}, "In 5p": {"electrons_per_atom": 2.4, "centre_eV": -3.5, "lower_mark_eV": -7.9, "upper_mark_eV": -0.8}, "Ga 4s": {"electrons_per_atom": 1.2, "centre_eV": -6.32, "lower_mark_eV": -9.2, "upper_mark_eV": -2.5}, "Ga 4p": {"electrons_per_atom": 2.5, "centre_eV": -3.09, "lower_mark_eV": -7.4, "upper_mark_eV": -0.8}}, "states_at_the_fermi_level_per_eV_per_atom": 0.29, "mean_states_per_eV_per_atom_in_ranges_from_the_fermi_level": {"−1.5 to 0 eV": 0.47, "−0.3 to 0 eV": 0.3, "0 to 0.3 eV": 0.29, "0 to 1.5 eV": 0.36}, "shares_at_the_fermi_level_percent": {"Sc 3d": 51, "In 5p": 17, "Ga 4p": 15, "In 5s": 2, "Ga 4s": 2, "Zn 3d": 1, "the rest": 12}, "states_at_the_fermi_level_per_eV_per_atom_of_its_element": {"Sc 3d": 0.59, "Zn 3d": 0.009, "In 5s": 0.024, "In 5p": 0.2, "Ga 4s": 0.022, "Ga 4p": 0.17}}, "ground_state": {"method": "r²SCAN", "program": "our DFT code", "energy_above_hull_meV_per_atom": 36, "magnetic_order": "none"}, "notes_on_the_results": {"notes": ["Within 1.5 eV of the Fermi level the density of states, per eV and atom and averaged over about 0.1 eV, is highest (0.59) at −0.80 eV. Within 1.5 eV of the Fermi level it is lowest (0.28) at −0.05 eV."]}, "run_times": {"this_property": ["Our DFT code, r²SCAN single point with density of states (4 atoms, 648 k-points, 3,840-point k-mesh for the density of states): 27 s on 4 vCPUs (AMD EPYC)."]}}